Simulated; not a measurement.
{"formula": "Pa4AmO10", "space_group": "R-3m", "property": "Bader charges", "method": {"name": "r²SCAN, with Bader's analysis of the density", "program": "our DFT code", "known_error": "In our tests on over 100 crystals, our DFT code's and VASP's mean charges of an element differed by 0.01 e in the median, and by about 0.3 e at most, in perchlorates, where our DFT code's match a calculation with all the electrons."}, "notes": ["Sites are numbered by element in the order of the structure's list, and are given only where an element's atoms differ by 0.05 e or more.", "A Bader charge is not an oxidation state: in a salt it's usually smaller, and in an alloy it also counts how the atoms share the space.", "Our own script averages the atoms' charges, and gives any maximum of the density on a bond between two like atoms of a non-metal or metalloid to those atoms.", "Electrons between the atoms, as in an electride, count as an atom's unless the density has a maximum there.", "The values leave out spin–orbit coupling.", "The remaining notes are on the crystal's structure and ground state.", "Nearly all the compounds of Am from which the hull is built are copies of like elements' compounds, so a missing competing phase is likelier than usual.", "Few compounds of Pa have been made, so a missing competing phase is likelier than usual.", "A partly filled 5f shell has several states in r²SCAN, and a calculation can end in one that is up to 0.1 eV per atom above the lowest, with another gap and another ranking of the magnetic orders. In our tests against measurement, r²SCAN bound trivalent americium too weakly, by about 0.8 eV for each Am atom, and tetravalent by 0.4. So it can make americium divalent where it really isn't.", "r²SCAN can give a metal moments that are too large, or that the real one lacks, and can choose the wrong order."], "caution": "The crystal's structure or ground state is in some doubt; see the notes after the results.", "values": {"mean_charges_e": {"Pa": 2.78, "Am": 2.02, "O": -1.32}, "charges_of_unlike_sites_e": {"Pa1": 2.72, "Pa2": 2.84}, "mean_basin_volumes_Å3": {"Pa": 15.9, "Am": 17.2, "O": 12.3}}, "structure": {"cell": {"a": 3.876, "c": 47.001}, "sites": [["Pa", "6c", 0, 0, 0.2002], ["Pa", "6c", 0, 0, 0.3996], ["Am", "3a", 0, 0, 0], ["O", "6c", 0, 0, 0.0535], ["O", "6c", 0, 0, 0.1503], ["O", "6c", 0, 0, 0.2496], ["O", "6c", 0, 0, 0.354], ["O", "6c", 0, 0, 0.4507]], "relaxed_in": "r²SCAN", "starting_structure": "a guess, made by putting other elements into another crystal's structure, with its cell estimated from like compounds, by learned potentials and a fit to DFT's volumes"}, "ground_state": {"method": "r²SCAN", "program": "our DFT code", "energy_above_hull_meV_per_atom": 21, "magnetic_order": "ferrimagnetic", "kind_of_order_is_decided_in_this_method": false}, "notes_on_the_results": {"notes": ["The remaining notes are on the crystal's structure and ground state.", "The crystal lies 21 meV per atom above another structure of this formula, one built by analogy in space group I4/m.", "The ground state's moments on protactinium and americium are the spins alone, without the orbital moments that spin–orbit coupling brings. The real moments on protactinium and americium, and their order, may be quite different, or they may vanish.", "The magnetic order is undecided, since the lowest states are too close to rank with confidence.", "r²SCAN puts the filled 5f levels of protactinium and americium too high and the empty ones too low, which can close a gap, and then makes its magnetic order unreliable. Such salts are usually insulators, so the real crystal may well have a gap.", "Spin–orbit coupling takes the ground state's density of states at the Fermi level from 0.50 to 0.78 per eV per atom. So large a change may come from a sharp peak, and is then unreliable."]}, "run_times": {"this_property": ["Our DFT code, r²SCAN single point with Bader charges (15 atoms, 800 k-points, spin-polarised): 2.2 min on 16 vCPUs (Intel Xeon)."]}}